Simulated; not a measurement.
{"formula": "Gd3SbO3", "space_group": "C2/m", "property": "band gap", "method": {"name": "HSE06, without phonons or spin–orbit coupling, but for the values that name the coupling", "program": "dft", "known_error": "In our tests on 150 semiconductors to which it gave 1 to 4 eV, HSE06 missed the measured gap by 0.3 eV on average, and was up to about 1 eV too narrow in ionic ones."}, "notes": ["Whether the gap is direct is judged in the zone of the magnetic cell, which is twice as large as the crystal's primitive cell and folds its bands.", "That is with the moments along c, and is only an estimate, since a magnet's band edges may be other states in the two methods.", "The remaining notes are on the crystal's structure and ground state.", "r²SCAN can choose the wrong magnetic order, or give one to a crystal that really has none."], "structure": {"cell": {"a": 13.265, "b": 3.913, "c": 11.856, "beta": 118.58}, "sites": [["Gd", "4i", 0.1195, 0, 0.4423], ["Gd", "4i", 0.1286, 0, 0.8995], ["Gd", "4i", 0.3442, 0, 0.7932], ["Sb", "4i", 0.3796, 0, 0.3188], ["O", "4i", 0.0632, 0, 0.1969], ["O", "4i", 0.3105, 0, 0.5903], ["O", "4i", 0.338, 0, 0.9869]], "relaxed_in": "r²SCAN", "starting_structure": "a measured one from the Crystallography Open Database"}, "values": {"band_gap_eV": 1.13, "gap_type": "direct", "least_direct_gap_eV": 1.13, "band_gap_with_spin_orbit_eV": 1.12}, "ground_state": {"method": "r²SCAN", "program": "dft", "energy_above_hull_meV_per_atom": 13, "band_gap_eV": 0.79, "band_gap_with_spin_orbit_eV": 0.79, "magnetic_order": "antiferromagnetic"}, "notes_on_the_results": {"notes": ["The gap with spin–orbit coupling is HSE06's, less the 0.01 eV that the coupling takes from the gap in r²SCAN on this structure."]}, "run_times": {"this_property": ["HSE06 single point with band energies (28 atoms, 18 k-points, bands at 7 k-points, spin-polarised): 2.2 min on 32 vCPUs (AMD EPYC).", "PBEsol+U single point (28 atoms, 6 k-points, spin-polarised): 16 s on 4 vCPUs (AMD EPYC).", "HSE06 single point (28 atoms, 18 k-points, spin-polarised): 5.8 min on 32 vCPUs (AMD EPYC).", "Together these used 4.3 vCPU-hours."]}}